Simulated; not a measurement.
{"formula": "CsAuCl3", "space_group": "I4/mmm", "property": "relaxed structure and ground state", "method": {"name": "SCAN", "program": "VASP 6.6.1", "in_general": "The crystal is relaxed with density functional theory in VASP, a plane-wave PAW code, using SCAN, a meta-GGA functional, with spin. DFT starts from a learned potential's guess (PET-MAD or PET-OMat) where that lies near the starting structure, and from the starting structure too where the guess goes far. A few collinear magnetic orders are tried wherever a moment survives, and the relaxation keeps the starting symmetry unless such an order lowers it. All this is at 0 K, for perfectly ordered crystals, without zero-point energy, spin–orbit coupling, a Hubbard U or long-range dispersion forces. VASP gives the energies, forces and stresses, and our own optimiser moves the atoms and the cell, with the stress corrected for the finite cutoff."}, "structure": {"cell": {"a": 7.456, "c": 10.899}, "sites": [["Cs", "4d", 0, 0.5, 0.25], ["Au", "2a", 0, 0, 0], ["Au", "2b", 0, 0, 0.5], ["Cl", "4e", 0, 0, 0.2096], ["Cl", "8h", 0.2797, 0.2797, 0]], "relaxed_in": "SCAN", "starting_structure": "a measured one from the Crystallography Open Database", "before_relaxation": {"space_group": "I4/mmm", "cell": {"a": 7.49, "c": 10.87}, "sites": [["Cs", "4d", 0, 0.5, 0.25], ["Au", "2a", 0, 0, 0], ["Au", "2b", 0, 0, 0.5], ["Cl", "4e", 0, 0, 0.212], ["Cl", "8h", 0.272, 0.272, 0]]}}, "values": {"volume_Å3_per_atom": 30.3, "density_g_per_cm3": 4.78, "formation_energy_eV_per_atom": -1.29, "band_gap_eV": 0.93, "least_direct_gap_eV": 0.95, "magnetic_order": "none"}, "measured": ["Measured at an unlisted temperature: a = 7.490 Å and c = 10.870 Å (Elliott and Pauling, Journal of the American Chemical Society, 1938; COD 1010201). Cells that old were often given in kX units, and so may be 0.2% too short. The relaxed volume is 0.6% smaller. In the measured cell, the relaxed fractional coordinates put every atom within 0.09 Å of its measured place."], "notes_on_the_results": {"notes": ["Relaxed CsAuCl₃: space group I4/mmm, 10 atoms in the primitive cell, 30.30 Å³ per atom, 4.78 g/cm³", "Neighbours: Cs has 12 Cl (4 at 3.75 and 8 at 3.80 Å) [CsCl₁₂ cuboctahedron]. Au1 has 6 Cl (2 at 2.28 and 4 at 2.95 Å, the nearest two 180° apart). Au2 has 6 Cl (4 at 2.32 and 2 at 3.16 Å) [AuCl₄ square]. Cl1 has 2 Au at 2.28 and 3.16 Å (180° apart) and 4 Cs at 3.75 Å. Cl2 has 2 Au at 2.32 and 2.95 Å (180° apart) and 4 Cs at 3.80 Å.", "Formation energy: −1.290 eV per atom, from bcc Cs (space group Im-3m), fcc Au (space group Fm-3m) and Cl₂ molecules.", "Magnetism: no moments survive from a start with parallel spins.", "Band gap (SCAN): 0.93 eV, indirect, from a point near k = (0.42, 0, 0) to a point near k = (0.49, 0, 0). At their nearest, the two edges' k-points lie 0.06 Å⁻¹ apart. The least direct gap is 0.95 eV, at a point near k = (0.47, 0, 0). Here k is in the reciprocal axes of the conventional cell."]}, "run_times": {"this_calculation": ["VASP, SCAN single point, 2 runs (10 atoms): 4.6 min (16 k-points, spin-polarised, light settings) and 5.7 min (75 k-points) on 4 vCPUs (AMD EPYC).", "The learned potential PET-OMat, finite-difference Hessian to precondition DFT's relaxation (10 atoms): 12 s on 4 vCPUs (Intel Xeon).", "VASP, SCAN relaxation (10 atoms, 75 k-points, 4 steps): 5.0 min on 16 vCPUs (Intel Xeon).", "VASP, SCAN single point with band energies (10 atoms, 3×3×3 k-mesh, bands at 96 k-points): 27 min on 4 vCPUs (AMD EPYC).", "Together these used 3.9 vCPU-hours."]}}